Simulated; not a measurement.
{"material": "amorphous Hf₄₆Zr₃₅Si₁₉ oxide", "family": "amorphous high-κ oxides", "design": {"base": "Hf", "second": "Si", "second_percent": 19, "third": "Zr", "third_percent": 35, "fourth": null, "fourth_percent": 0, "nitrogen": 0}, "nominal_atomic_percent": {"Hf": 15.33, "O": 66.67, "Si": 6.33, "Zr": 11.67}, "method": "The learned potential PET-MAD-S 1.6 cooled 6 melts of about 100 atoms (starting temperature 4200 to 4500 K) at 93 to 98 K/ps, with its pressure corrected to DFT's, to 45% of their starting temperature, and then to 300 K in a few ps. r²SCAN+rVV10 then relaxed each glass's atoms and volume at 0 K. Springs kept the hot anions from pairing. So fast a quench leaves more disorder than a real glass has, and the composition may really crystallise or unmix. VASP then calculated the cells in r²SCAN+rVV10 at one k-point, without spin. A cell counts as relaxed if no force is over 0.15 eV/Å. A learned potential proposes how the ions follow a strain or a field, and directions in which it slides are pinned. That can leave one cell's modulus a fifth too high. The moduli are Voigt's averages, an upper bound. Neighbours are counted within 1.32 times the cation's usual distance to its three nearest anions, and their means are over the cations. The mean bond length averages each kind of bond's median. The formation energy is from the elements' crystals and molecules, whose runs had their own cutoff and k-meshes, with no correction. The electrons' responses are plain r²SCAN's. The spectrum is of independent electrons on a finer mesh, with the empty bands raised by HSE06's shift. Tauc's line is fitted where α is 30,000 to 200,000 per cm, and no gap is given where it ends well below the cells' lowest transitions. The index is at 633 nm, from ε∞ in a finite field, with that spectrum's dispersion.", "check_against_measurements": {"summary": "Against measurements on dense films and bulk glasses of oxides and oxynitrides, this method's mean error, and its root-mean-square error in a change, were: density 1% low and 5% (45 cases); Young's modulus 18% low and 21% (29 cases); index 1% high and 3% (34 cases); dielectric constant κ 3% low and 37% (76 cases); Tauc gap 13% low and 23% (31 cases, and 1 with no value). Over amorphous materials of all sorts, they were 1% high and 2% for 50 bond lengths, and 1% high and 13% for 53 coordination numbers. No formation energy or thermal conductivity was compared.", "properties": {"density": {"bar": "met", "least_change_taken_as_resolved": "12%"}, "Young's modulus": {"bar": "missed, with an error in a change of 21% (23% among films), against a bar of 11% and 64% for predicting no change", "least_change_taken_as_resolved": "26%"}, "refractive index": {"bar": "missed, with an error in a change of 4.1% among films, against a bar of 3.5% and 19% for predicting no change", "least_change_taken_as_resolved": "7%"}, "dielectric constant κ": {"bar": "missed, with an error in a change of 37% (45% among films), against a bar of 15% and 90% for predicting no change", "least_change_taken_as_resolved": "57%"}, "Tauc gap": {"bar": "missed, with an error in a change of 23%, against a bar of 9% and 39% for predicting no change", "least_change_taken_as_resolved": "26%"}, "mean bond length": {"bar": "missed, with an error in a change of 2.7% among films, against a bar of 2% and 22% for predicting no change", "least_change_taken_as_resolved": "4%"}, "mean coordination number": {"bar": "missed, with an error in a change of 13% (15% among films), against a bar of 10% and 69% for predicting no change", "least_change_taken_as_resolved": "17%"}}}, "known_limit": "In the comparison with measurements, five of nine films with much La or Zr had a calculated κ of 1.6 to 1.8 times the measured one, though two of LaLuO₃ had a third too little. So a rise in κ that comes from adding either may not be real.", "density_g_per_cm3": {"mean": 6.798, "standard_error": 0.088, "cells": 6}, "youngs_modulus_gpa": {"mean": 140.272, "standard_error": 7.248, "cells": 6}, "refractive_index": {"mean": 2.034, "standard_error": 0.015, "cells": 4}, "static_dielectric_constant": {"mean": 16.039, "standard_error": 0.388, "cells": 4}, "tauc_gap_ev": {"mean": 5.27, "standard_error": 0.067, "cells": 4}, "mean_coordination": {"mean": 6.035, "standard_error": 0.053, "cells": 6}, "mean_bond_length_angstrom": {"mean": 2.059, "standard_error": 0.006, "cells": 6}, "formation_energy_ev_per_atom": {"mean": -3.538, "standard_error": 0.005, "cells": 6}, "reuss_lower_bound_on_youngs_modulus_gpa": 129.054, "neighbours": {"Hf": {"O": {"number": 6.5, "median_distance_angstrom": 2.116}}, "O": {"Hf": {"number": 1.495, "median_distance_angstrom": 2.116}, "Si": {"number": 0.4, "median_distance_angstrom": 1.641}, "Zr": {"number": 1.122, "median_distance_angstrom": 2.132}}, "Si": {"O": {"number": 4.211, "median_distance_angstrom": 1.641}}, "Zr": {"O": {"number": 6.414, "median_distance_angstrom": 2.132}}}, "spectrum": {"note": "Near and below the gap it includes the defect states that so fast a quench leaves.", "photon_energy_ev": [4.3, 4.8, 5.3, 5.8, 6.3, 6.8, 7.3, 7.8, 8.3], "epsilon_2": [0.0, 0.0, 0.041, 0.346, 1.132, 2.348, 3.663, 4.459, 4.733]}, "notes_on_the_results": {"remarks": ["HSE06's highest filled and lowest empty levels at Γ, which may be a defect's, lie 5.32, 5.16, 5.10, 5.27 eV apart in the cells. It puts the six levels on each side of the gap 1.14 eV further apart, on average, than r²SCAN does.", "Tauc's line is fitted to the cells' mean r²SCAN spectrum of independent electrons, raised by that much, where α is 30,000 to 200,000 cm⁻¹. α first reaches 10,000 cm⁻¹ at 5.45 eV and 100,000 cm⁻¹ at 6.15 eV.", "The cells' own indices are 2.012, 2.029, 2.077, 2.017, and those cells' mean density is 6.781 g/cm³."]}, "run_times": ["melt and quench on the learned potential PET-MAD-S 1.6 (with VASP's single points, to correct its pressure), 6 runs (99 to 102 atoms): 3,474 to 5,646 s each on 4 vCPUs (Intel Xeon).", "r²SCAN+rVV10 relaxation in VASP, 6 runs (99 to 102 atoms): 346 to 2,097 s each on 16 vCPUs (AMD EPYC).", "r²SCAN response to a field in VASP, 4 runs (99 to 102 atoms): 1,687 to 2,616 s each on 16 vCPUs (AMD EPYC).", "r²SCAN+rVV10 force constants in VASP, 4 runs (99 to 102 atoms): 596 to 861 s each on 16 vCPUs (AMD EPYC, Intel Xeon).", "r²SCAN+rVV10 elastic constants in VASP, 6 runs (99 to 102 atoms): 692 to 1,069 s each on 16 vCPUs (AMD EPYC, Intel Xeon).", "HSE06 levels in VASP, 4 runs (99 to 102 atoms): 218 to 275 s each on 16 vCPUs (AMD EPYC).", "r²SCAN optical spectrum in VASP, 4 runs (99 to 102 atoms): 406 to 1,199 s each on 16 vCPUs (AMD EPYC, Intel Xeon)."]}